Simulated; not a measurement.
{"material": "Pm-3m NbRh₃(111) on Fddd TiSi₂(001)", "family": "joints between two conductors", "design": {"substrate": "TiSi2", "film": "NbRh3", "fit": 1}, "method": "One abrupt interface between two stoichiometric slabs in vacuum, at 0 K, with the film strained to the substrate. Indices are on the axes of each space group's standard setting. Each crystal was relaxed beforehand in r²SCAN+rVV10 in VASP. The learned potential PET-MAD ranked its faces and endings, and with D3 chose the arrangement, and but for magnetic metals and some other magnets set the film's thinning and inner displacements and each slab's far face, which DFT holds as they are. r²SCAN+rVV10 in our DFT code (PAW, 480 eV, dipole correction) relaxed up to 6 Å on each side of the interface, and the same atoms of each slab alone, for up to three pairs of endings. The values are those of the pair with the highest work of separation less the cost of its two cuts, which is the potential's less what the bare slabs gain in DFT.", "check_against_measurements": {"summary": "The works were compared with published values for 30 pairs. The 6 pairs of solid elements, whose values rest on estimated surface energies, were 0.27 J/m² off (root mean square), but the 24 of a metal on a carbide, nitride or boride, mostly measured as liquid drops and then raised by 28% (the median by which the solid metals' calculated surface energies exceed their liquids' measured surface tensions), were 1.3 J/m² too high on average, and their differences hardly beat predicting none (1.15 against 1.26 J/m²). The work functions of 41 faces, nearly all of elements, were 0.31 eV off, and 0.11 eV too low on average. Works between other compounds, and the distance, are unchecked. About a fifth of the library was added after this comparison: most of its magnets, ordered alloys and semimetals, every crystal of over 24 atoms, and those with Pr, Nd or a noble gas.", "properties": {"work of separation": {"bar": "missed, with an error in a change of 1.18 J/m², against a bar of 0.45 and 1.44 for predicting no change", "least_change_taken_as_resolved": "1.45 J/m²"}, "contact potential": {"bar": "missed, with an error in a change of 0.41 eV, against a bar of 0.30 and 0.82 for predicting no change", "least_change_taken_as_resolved": "0.45 eV"}}}, "warnings": ["Nothing tests how far the two crystals would react in time, or whether this interface could be grown. Other faces, endings or oxygen contents can give very different values."], "substrate": {"formula": "TiSi2", "space_group": "Fddd", "lattice_lengths_A": [4.777, 8.226, 8.508], "face": "(001)", "cells_in_the_ending": 1, "outer_planes_before_relaxing": "TiSi₂, TiSi₂ at 2.1 Å", "on_the_relaxed_bare_face": "each element's outermost atom lies at a depth of 0.0 Å for Ti and 0.0 Å for Si", "bare_work_function_eV": 3.62}, "film": {"formula": "NbRh3", "space_group": "Pm-3m", "lattice_lengths_A": [3.86, 3.86, 3.86], "face": "(111)", "cells_in_the_ending": 1, "outer_planes_before_relaxing": "NbRh₃, NbRh₃ at 2.2 Å", "on_the_relaxed_bare_face": "each element's outermost atom lies at a depth of 0.0 Å for Rh and 0.1 Å for Nb", "note": "The lattice lengths are the unstrained crystal's, and the bare levels the strained film's.", "bare_work_function_eV": 5.01}, "fit": "3 cells of NbRh₃(111) on 4 of TiSi₂(001), with [11-2] along [110], in 78.6 Å² and 144 atoms; the film is strained by +1.1% and +0.5% in the plane and −0.3% along its normal", "values": {"work_of_separation_J_per_m2": 5.06, "shortest_distance_across_A": 2.41, "contact_potential_eV": 1.39}, "standard_errors": {}, "definitions": {"work_of_separation_J_per_m2": "The energy to part the interface into two relaxed slabs, with the film still strained.", "shortest_distance_across_A": "The shortest distance between an atom of the substrate and one of the film.", "contact_potential_eV": "The film's work function less the substrate's, on the bare faces that join."}, "search": ["the learned potential PET-MAD, with D3's dispersion, relaxed 32 placings, and has a work of separation of 5.32 J/m² for this one", "TiSi₂ ends, before relaxing and in one cell of its face, in TiSi₂, TiSi₂ at 2.1 Å", "NbRh₃ ends, before relaxing and in one cell of its face, in NbRh₃, NbRh₃ at 2.2 Å"], "other_endings": [], "bonding": "shortest distance across 2.41 Å (Rh–Si, the film's atom first); contacts within 1.17 times their covalent radii and 0.7 Å of both atoms' shortest: Rh–Si 22.9 per nm² at 2.41–2.60 Å, Rh–Ti 11.5 per nm² at 2.60–2.68 Å, Nb–Si 7.6 per nm² at 2.70–2.83 Å, Nb–Ti 3.8 per nm² at 2.87–2.90 Å", "structure": {"cell_A": [[9.513, 0.0, 0.0], [4.715, 8.262, 0.0], [0.0, 0.0, 38.4]], "symbols": "Ti Si Si Ti Si Si Ti Si Si Ti Si Si Ti Si Si Ti Si Si Ti Si Si Ti Si Si Ti Si Si Ti Si Si Ti Si Si Ti Si Si Ti Si Si Ti Si Si Ti Si Si Ti Si Si Ti Si Si Ti Si Si Ti Si Si Ti Si Si Ti Si Si Ti Si Si Ti Si Si Ti Si Si Nb Rh Rh Rh Nb Rh Rh Rh Nb Rh Rh Rh Nb Rh Rh Rh Nb Rh Rh Rh Nb Rh Rh Rh Nb Rh Rh Rh Nb Rh Rh Rh Nb Rh Rh Rh Nb Rh Rh Rh Nb Rh Rh Rh Nb Rh Rh Rh Nb Rh Rh Rh Nb Rh Rh Rh Nb Rh Rh Rh Nb Rh Rh Rh Nb Rh Rh Rh Nb Rh Rh Rh", "substrate_atoms": 72, "positions_from_the_learned_potential_A": [[9.47, 8.26, 7.34], [2.38, 1.49, 7.36], [4.73, 2.64, 7.36], [7.09, 8.26, 9.44], [2.33, 2.75, 9.47], [4.78, 1.38, 9.47], [3.56, 2.07, 11.57], [5.95, 3.47, 11.57], [1.16, 0.66, 11.57], [5.94, 2.07, 13.66], [3.52, 0.66, 13.69], [3.58, 3.47, 13.68], [4.78, 0.0, 15.81], [2.4, 1.41, 15.8], [4.71, 2.71, 15.76], [4.67, 4.12, 17.82], [2.32, 2.78, 17.99], [4.67, 1.4, 17.97], [7.11, 4.13, 7.34], [4.74, 5.62, 7.36], [7.09, 6.77, 7.36], [4.73, 4.13, 9.44], [4.69, 6.88, 9.47], [7.13, 5.51, 9.47], [5.91, 6.2, 11.57], [8.31, 7.6, 11.57], [3.52, 4.79, 11.57], [8.29, 6.2, 13.66], [5.88, 4.79, 13.68], [5.94, 7.6, 13.68], [7.11, 4.13, 15.8], [4.77, 5.54, 15.78], [7.07, 6.86, 15.8], [2.33, 0.0, 17.91], [4.64, 6.85, 17.97], [7.09, 5.48, 17.99], [14.22, 8.26, 7.34], [7.14, 1.49, 7.36], [9.49, 2.64, 7.36], [11.85, 8.26, 9.44], [7.09, 2.75, 9.47], [9.53, 1.38, 9.47], [8.31, 2.07, 11.57], [10.71, 3.47, 11.57], [5.91, 0.66, 11.57], [1.18, 2.06, 13.67], [8.28, 0.66, 13.69], [8.34, 3.47, 13.67], [0.0, 0.0, 15.8], [7.17, 1.43, 15.79], [9.47, 2.73, 15.77], [9.43, 4.15, 17.82], [7.04, 2.8, 18.08], [9.47, 1.41, 17.97], [11.87, 4.13, 7.34], [9.5, 5.62, 7.36], [11.85, 6.77, 7.36], [9.49, 4.13, 9.44], [9.45, 6.88, 9.47], [11.89, 5.51, 9.47], [10.67, 6.2, 11.57], [13.07, 7.6, 11.57], [8.27, 4.79, 11.57], [3.54, 6.2, 13.66], [10.64, 4.79, 13.68], [10.7, 7.6, 13.68], [11.87, 4.14, 15.8], [9.53, 5.56, 15.76], [11.84, 6.85, 15.78], [7.09, 0.01, 17.83], [9.38, 6.87, 17.97], [11.82, 5.47, 18.08], [5.4, 5.51, 30.96], [7.79, 1.4, 31.06], [7.77, 4.11, 31.06], [5.44, 2.75, 31.06], [7.0, 2.75, 28.97], [4.6, 6.89, 28.87], [4.61, 4.12, 28.87], [6.99, 5.5, 28.87], [8.58, 5.5, 26.66], [6.21, 4.13, 26.66], [6.19, 6.88, 26.66], [8.59, 2.75, 26.66], [5.41, 5.5, 24.53], [7.8, 1.37, 24.45], [7.79, 4.12, 24.45], [5.43, 2.75, 24.45], [7.01, 2.75, 22.2], [4.62, 6.86, 22.25], [4.63, 4.13, 22.24], [6.98, 5.51, 22.25], [8.58, 5.52, 20.24], [6.21, 4.13, 19.99], [6.21, 1.35, 19.91], [8.61, 2.73, 19.92], [10.17, 2.75, 30.96], [7.76, 6.91, 31.06], [3.03, 1.36, 31.06], [5.41, 8.26, 31.06], [6.97, 8.26, 28.97], [9.37, 4.13, 28.87], [9.39, 1.37, 28.87], [2.25, 2.75, 28.87], [3.83, 2.75, 26.66], [1.46, 1.37, 26.66], [10.96, 4.13, 26.66], [8.56, 8.26, 26.66], [10.18, 2.75, 24.53], [7.78, 6.88, 24.45], [3.05, 1.36, 24.45], [5.4, 8.25, 24.45], [6.98, 8.25, 22.14], [9.38, 4.1, 22.24], [9.4, 1.38, 22.25], [2.24, 2.73, 22.25], [3.83, 2.72, 20.23], [1.45, 1.39, 19.93], [6.18, 6.84, 19.91], [8.6, 8.25, 19.98], [10.15, 8.26, 30.96], [3.02, 4.15, 31.06], [12.52, 6.86, 31.06], [10.18, 5.51, 31.06], [11.74, 5.51, 28.97], [4.63, 1.38, 28.87], [9.36, 6.88, 28.87], [11.73, 8.26, 28.87], [13.32, 8.26, 26.66], [10.95, 6.88, 26.66], [6.22, 1.37, 26.66], [3.82, 5.5, 26.66], [10.15, 8.26, 24.53], [3.04, 4.13, 24.45], [12.53, 6.88, 24.44], [10.17, 5.49, 24.45], [11.75, 5.49, 22.2], [4.65, 1.35, 22.26], [9.38, 6.89, 22.26], [11.72, 8.25, 22.22], [13.35, 8.25, 20.27], [10.94, 6.88, 19.9], [10.96, 4.1, 19.99], [3.84, 5.5, 19.94]], "relaxed_positions_A": [[9.47, 8.26, 7.34], [2.38, 1.49, 7.36], [4.73, 2.64, 7.36], [7.09, 8.26, 9.44], [2.33, 2.75, 9.47], [4.78, 1.38, 9.47], [3.56, 2.07, 11.57], [5.95, 3.47, 11.57], [1.16, 0.66, 11.57], [5.94, 2.07, 13.68], [3.53, 0.67, 13.7], [3.59, 3.48, 13.69], [4.77, 0.01, 15.84], [2.41, 1.43, 15.82], [4.72, 2.72, 15.79], [4.64, 4.11, 17.86], [2.29, 2.78, 18.02], [4.68, 1.37, 18.01], [7.11, 4.13, 7.34], [4.74, 5.62, 7.36], [7.09, 6.77, 7.36], [4.73, 4.13, 9.44], [4.69, 6.88, 9.47], [7.13, 5.51, 9.47], [5.91, 6.2, 11.57], [8.31, 7.6, 11.57], [3.52, 4.79, 11.57], [8.3, 6.2, 13.68], [5.89, 4.8, 13.7], [5.95, 7.6, 13.69], [7.12, 4.13, 15.85], [4.77, 5.56, 15.82], [7.07, 6.85, 15.81], [2.32, 0.01, 17.92], [4.64, 6.89, 18.02], [7.07, 5.46, 18.03], [14.22, 8.26, 7.34], [7.14, 1.49, 7.36], [9.49, 2.64, 7.36], [11.85, 8.26, 9.44], [7.09, 2.75, 9.47], [9.53, 1.38, 9.47], [8.31, 2.07, 11.57], [10.71, 3.47, 11.57], [5.91, 0.66, 11.57], [1.18, 2.07, 13.69], [8.29, 0.66, 13.7], [8.35, 3.48, 13.7], [0.02, 0.01, 15.84], [7.17, 1.43, 15.82], [9.47, 2.72, 15.82], [9.41, 4.17, 17.86], [7.03, 2.81, 18.12], [9.48, 1.37, 18.02], [11.87, 4.13, 7.34], [9.5, 5.62, 7.36], [11.85, 6.77, 7.36], [9.49, 4.13, 9.44], [9.45, 6.88, 9.47], [11.89, 5.51, 9.47], [10.67, 6.2, 11.57], [13.07, 7.6, 11.57], [8.27, 4.79, 11.57], [3.54, 6.2, 13.68], [10.65, 4.79, 13.7], [10.71, 7.6, 13.69], [11.89, 4.15, 15.85], [9.54, 5.57, 15.8], [11.84, 6.86, 15.81], [7.08, 0.02, 17.87], [9.37, 6.89, 18.01], [11.81, 5.42, 18.12], [5.39, 5.47, 31.03], [7.77, 1.36, 31.13], [7.76, 4.07, 31.13], [5.42, 2.72, 31.13], [6.98, 2.72, 29.03], [4.58, 6.85, 28.94], [4.6, 4.09, 28.93], [6.97, 5.47, 28.93], [8.56, 5.46, 26.72], [6.19, 4.09, 26.72], [6.18, 6.84, 26.72], [8.57, 2.71, 26.72], [5.39, 5.47, 24.58], [7.79, 1.33, 24.5], [7.77, 4.09, 24.51], [5.4, 2.72, 24.5], [6.99, 2.71, 22.26], [4.6, 6.83, 22.29], [4.6, 4.12, 22.3], [6.96, 5.46, 22.3], [8.57, 5.47, 20.28], [6.18, 4.1, 20.04], [6.2, 1.31, 19.95], [8.6, 2.7, 19.96], [10.16, 2.71, 31.03], [7.74, 6.87, 31.13], [3.01, 1.32, 31.13], [5.39, 8.22, 31.13], [6.95, 8.22, 29.03], [9.35, 4.09, 28.94], [9.37, 1.33, 28.93], [2.23, 2.71, 28.93], [3.82, 2.71, 26.72], [1.45, 1.33, 26.72], [10.95, 4.09, 26.72], [8.55, 8.22, 26.72], [10.16, 2.71, 24.58], [7.76, 6.84, 24.52], [3.04, 1.33, 24.52], [5.38, 8.22, 24.52], [6.96, 8.21, 22.25], [9.36, 4.05, 22.29], [9.39, 1.35, 22.3], [2.22, 2.7, 22.31], [3.82, 2.7, 20.26], [1.45, 1.35, 19.99], [6.18, 6.82, 19.95], [8.56, 8.22, 20.03], [10.13, 8.22, 31.03], [3.0, 4.12, 31.13], [12.5, 6.83, 31.13], [10.16, 5.47, 31.13], [11.72, 5.47, 29.03], [4.61, 1.34, 28.94], [9.34, 6.84, 28.93], [11.72, 8.22, 28.93], [13.3, 8.22, 26.72], [10.93, 6.84, 26.72], [6.2, 1.33, 26.72], [3.8, 5.46, 26.72], [10.13, 8.22, 24.58], [3.02, 4.09, 24.51], [12.52, 6.84, 24.5], [10.15, 5.46, 24.5], [11.73, 5.45, 22.26], [4.62, 1.32, 22.3], [9.35, 6.86, 22.3], [11.68, 8.21, 22.27], [13.3, 8.22, 20.3], [10.92, 6.85, 19.91], [10.94, 4.06, 20.03], [3.83, 5.47, 19.99]], "largest_force_eV_per_A": 0.028}, "run_times": ["structure search with the learned potential PET-MAD and D3 (144 atoms): 191 s on 16 vCPUs (AMD EPYC).", "r²SCAN+rVV10 relaxation of a slab in our DFT code, 3 runs (72 to 144 atoms): 52 to 244 s each on 16 vCPUs (AMD EPYC, Intel Xeon).", "r²SCAN+rVV10 single point of a slab in our DFT code, 3 runs (72 to 144 atoms): 19 to 263 s each on 16 vCPUs (AMD EPYC, Intel Xeon)."]}